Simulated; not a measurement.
{"formula": "Sc4CuC2Sb", "space_group": "P-6m2", "property": "Bader charges", "method": {"name": "r²SCAN, with Bader's analysis of the density", "program": "our DFT code", "known_error": "In our tests on over 100 crystals, our DFT code's and VASP's mean charges of an element differed by 0.01 e in the median, and by about 0.3 e at most, in perchlorates, where our DFT code's match a calculation with all the electrons."}, "notes": ["A Bader charge is not an oxidation state: in a salt it's usually smaller, and in an alloy it also counts how the atoms share the space.", "Our own script averages the atoms' charges, and gives any maximum of the density on a bond between two like atoms of a non-metal or metalloid to those atoms.", "Electrons between the atoms, as in an electride, count as an atom's unless the density has a maximum there.", "The values leave out spin–orbit coupling."], "caution": "The crystal's structure or ground state is in some doubt; see the notes after the results.", "structure": {"cell": {"a": 3.389, "c": 13.632}, "sites": [["Sc", "2g", 0, 0, 0.3229], ["Sc", "2h", "1/3", "2/3", 0.1462], ["Cu", "1a", 0, 0, 0], ["C", "2i", "2/3", "1/3", 0.2382], ["Sb", "1d", "1/3", "2/3", 0.5]], "relaxed_in": "r²SCAN", "starting_structure": "a calculated one from the Open Quantum Materials Database"}, "values": {"mean_charges_e": {"Sc": 1.64, "Cu": -1.13, "C": -2.22, "Sb": -0.99}, "mean_basin_volumes_Å3": {"Sc": 10.7, "Cu": 24.8, "C": 18.1, "Sb": 32.0}}, "ground_state": {"method": "r²SCAN", "program": "our DFT code", "energy_above_hull_meV_per_atom": 114, "magnetic_order": "ferromagnetic", "kind_of_order_is_decided_in_this_method": false}, "notes_on_the_results": {"notes": ["The remaining notes are on the crystal's structure and ground state.", "The magnetic order is undecided, since a rougher run with opposed spins, which are slight within the atomic spheres, ended near or below parallel spins and wasn't followed up. DFT often gives a metal weak moments that the real one lacks, so this one's may not be real."]}, "run_times": {"this_property": ["Our DFT code, r²SCAN single point with Bader charges (8 atoms, 900 k-points, spin-polarised): 2.5 min on 4 vCPUs (Intel Xeon)."]}}